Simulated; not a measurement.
{"formula": "Ti3CuGa2", "space_group": "P4/mmm", "property": "relaxed structure and formation energy", "method": {"name": "r²SCAN", "program": "dft", "known_error": "On alloys and other crystals with few anions or none in our tests, it missed measured formation enthalpies by 0.05 eV per atom and volumes by 1.5% on average. Its competing phases and elements may have used any of our builds. Put on one zero, their energies agreed within 0.13 meV per atom in nine of ten, but about one magnetic run in fifty ended in another state."}, "notes": ["A learned potential took the relaxation's first steps, and DFT finished it. No distortion of lower symmetry was looked for, except any that an order of spins or orbitals brings, so the crystal may be unstable against one.", "The hull is built from a list of measured and predicted phases of these elements, in the same method. Most of those were relaxed by a learned potential and then loosely by DFT, which in a few left the potential's cell as it was.", "In our tests the cohesive energies of 22 transition metals missed by 0.4 eV per atom on average, and a compound carries its elements' errors in proportion.", "The states at the Fermi level are averaged over about 0.1 eV.", "A label such as Ti1 counts that element's sites, in the structure's order.", "The formation energy is relative to ω-Ti (lower in r²SCAN than its usual form), fcc Cu and α-Ga.", "r²SCAN can give a metal moments that are too large, or that the real one lacks, and can choose the wrong order."], "caution": "Some of these results are doubtful; see the notes after them.", "structure": {"cell": {"a": 2.787, "c": 11.629}, "sites": [["Ti", "1a", 0, 0, 0], ["Ti", "2g", 0, 0, 0.342], ["Cu", "1d", 0.5, 0.5, 0.5], ["Ga", "2h", 0.5, 0.5, 0.1703]], "relaxed_in": "r²SCAN", "before_relaxation": {"source": "a calculated one from the Alexandria database", "space_group": "P4/mmm", "cell": {"a": 2.808, "c": 11.62}, "sites": [["Ti", "1a", 0, 0, 0], ["Ti", "2g", 0, 0, 0.3403], ["Cu", "1d", 0.5, 0.5, 0.5], ["Ga", "2h", 0.5, 0.5, 0.1711]]}}, "values": {"formation_energy_eV_per_atom": -0.387, "energy_above_hull_meV_per_atom": 48, "cohesive_energy_eV_per_atom": 4.32, "band_gap_eV": 0.0, "states_at_fermi_level_per_eV_per_atom": 0.49, "unenhanced_sommerfeld_coefficient_mJ_per_K2_per_mol_of_atoms": 1.16, "density_g_per_cm3": 6.37, "volume_Å3_per_atom": 15.05, "magnetic_order": "antiferromagnetic", "kind_of_order_is_decided_in_this_method": false, "net_moment_μB_per_formula_unit": 0.0, "dimensions_of_bonding": 3, "is_polar": false, "nearest_neighbours_Å": {"Ti–Cu": 2.69, "Ga–Ga": 2.79, "Ti–Ti": 2.79}, "neighbours": {"Ti1": "4 Ti at 2.79 Å and 8 Ga at 2.79 Å [cuboctahedron]", "Ti2": "4 Cu at 2.69 Å, 4 Ti at 2.79 Å and 4 Ga at 2.80 Å [cuboctahedron]", "Cu": "8 Ti at 2.69 Å and 4 Cu at 2.79 Å [cuboctahedron]", "Ga": "4 Ga at 2.79 Å and 8 Ti (4 at 2.79 and 4 at 2.80 Å) [cuboctahedron]"}, "shortest_distances_of_other_pairs_Å": {"Cu–Ga": 3.83}, "lowest_mixture_of_other_formulas": [{"formula": "Ti5Ga3", "space_group": "I4/mcm", "share_of_atoms": 0.606, "formation_energy_eV_per_atom": -0.507, "structure_is_from": "the Materials Project"}, {"formula": "TiCuGa", "space_group": "P6_3/mmc", "share_of_atoms": 0.318, "formation_energy_eV_per_atom": -0.379, "structure_is_by_analogy": true}, {"formula": "TiCu4", "space_group": "Pnma", "share_of_atoms": 0.076, "formation_energy_eV_per_atom": -0.091, "structure_is_from": "the Materials Project"}], "energy_above_that_mixture_meV_per_atom": 48}, "notes_on_the_results": {"notes": ["Another structure of this formula, one from Alexandria in space group Cmmm, lies 25 meV per atom below the crystal. That structure has a formation energy of −0.412 eV per atom and 15.2 Å³ per atom, and is listed with 6 atoms in its primitive cell. On its own mesh of k-points, that structure's gap is zero in r²SCAN.", "The magnetic order is undecided, since the lowest states are too close to rank with confidence.", "In its magnetic order, a distortion strains the crystal by up to 0.5% and shifts atoms by up to 0.02 Å, which is averaged out in the structure that is given."]}, "run_times": {"relaxation_and_ground_state": ["The learned potential PET-MAD, first guess at the structure, which DFT may not use (6 atoms): 12 s on 4 vCPUs (AMD EPYC).", "r²SCAN single point, 14 runs: from 8 s (6 atoms, 324 k-points, light settings) to 59 s (12 atoms, 200 k-points, spin-polarised, light settings) on 4 vCPUs (Intel Xeon), summing to 6.6 min.", "r²SCAN single point, 7 runs (spin-polarised): from 11 s (6 atoms, 2,048 k-points) to 3.0 min (24 atoms, 512 k-points) on 16 vCPUs, summing to 5.5 min.", "r²SCAN relaxation, 4 runs (spin-polarised): from 9 s (6 atoms, 400 k-points, 5 steps) to 2.0 min (24 atoms, 512 k-points, 4 steps) on 16 vCPUs (AMD EPYC), summing to 3.9 min.", "r²SCAN single point, 4 runs (12 atoms, spin-polarised, light settings): from 2.0 min to 5.1 min (both of those: 196 k-points) on 4 vCPUs (Intel Xeon), summing to 12 min.", "r²SCAN single point with band energies (24 atoms, 512 k-points, bands at 133 k-points, spin-polarised): 2.3 min on 16 vCPUs (AMD EPYC).", "Together these used 4.4 vCPU-hours."]}}